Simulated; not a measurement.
{"formula": "KAlSi3O8", "space_group": "P-1", "property": "Bader charges", "method": {"name": "r²SCAN, with Bader's analysis of the density", "program": "our DFT code", "known_error": "In our tests on over 100 crystals, our DFT code's and VASP's mean charges of an element differed by 0.01 e in the median, and by about 0.3 e at most, in perchlorates, where our DFT code's match a calculation with all the electrons."}, "notes": ["A Bader charge is not an oxidation state: in a salt it's usually smaller, and in an alloy it also counts how the atoms share the space.", "Our own script averages the atoms' charges, and gives any maximum of the density on a bond between two like atoms of a non-metal or metalloid to those atoms.", "The remaining notes are on the crystal's structure and ground state.", "The gap in r²SCAN is typically 20 to 30% too narrow, by our tests."], "values": {"mean_charges_e": {"K": 0.9, "Al": 2.59, "Si": 3.35, "O": -1.69}, "mean_basin_volumes_Å3": {"K": 20.4, "Al": 3.5, "Si": 2.7, "O": 18.5}}, "structure": {"cell": {"a": 7.244, "b": 7.635, "c": 7.938, "alpha": 113.02, "beta": 104.31, "gamma": 103.66}, "sites": [["K", "2i", 0.135, 0.2891, 0.2728], ["Al", "2i", 0.2171, 0.823, 0.1981], ["Si", "2i", 0.2325, 0.1901, 0.8303], ["Si", "2i", 0.3398, 0.5905, 0.8313], ["Si", "2i", 0.3507, 0.8196, 0.5912], ["O", "2i", 0.0174, 0.144, 0.8558], ["O", "2i", 0.2204, 0.6742, 0.9687], ["O", "2i", 0.241, 0.9744, 0.6901], ["O", "2i", 0.2511, 0.715, 0.3547], ["O", "2i", 0.2703, 0.3421, 0.7342], ["O", "2i", 0.2848, 0.6292, 0.6407], ["O", "2i", 0.4048, 0.069, 0.314], ["O", "2i", 0.4119, 0.3016, 0.0508]], "relaxed_in": "r²SCAN", "starting_structure": "a calculated one from the Materials Project"}, "ground_state": {"method": "r²SCAN", "program": "our DFT code", "energy_above_hull_meV_per_atom": 0, "magnetic_order": "none"}, "run_times": {"this_property": ["Our DFT code, r²SCAN single point with Bader charges (26 atoms, 120 k-points): 14 s on 16 vCPUs (AMD EPYC)."]}}